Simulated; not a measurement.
{"material": "amorphous Si₅₅Ge₃₄Ca₁₁ oxide", "nominal_atomic_percent": {"Ca": 3.81, "Ge": 11.76, "O": 65.4, "Si": 19.03}, "how_its_cells_were_made": "The learned potential PET-MAD-S 1.6 cooled 6 melts of about 100 atoms (starting temperature 3900 to 4500 K) at 87 to 98 K/ps, with its pressure corrected to DFT's, to 45% of their starting temperature, and then to 300 K in a few ps. VASP, in r²SCAN+rVV10 without spin, then relaxed each glass's atoms and volume at 0 K. Springs kept the hot anions from pairing. So fast a quench leaves more disorder than a real glass has, and the composition may really crystallise or unmix.", "cell": "Number 2 of 6. One cell's values scatter about the glass's.", "atoms_in_the_cell": {"Ca": 4, "Ge": 12, "O": 66, "Si": 19}, "structure": {"method": "A learned potential's quench, last relaxed in r²SCAN+rVV10 by our DFT code.", "cubic_cell_side_angstrom": 11.396, "positions_angstrom": {"Ca": [[7.9, 0.37, 4.4], [4.38, 0.08, 5.53], [7.24, 11.34, 7.99], [2.57, 9.03, 6.52]], "Ge": [[5.42, 3.92, 0.78], [2.33, 2.76, 4.76], [6.4, 11.05, 0.35], [7.39, 8.47, 9.79], [3.51, 4.97, 10.52], [0.36, 7.56, 4.36], [7.95, 4.63, 7.02], [0.95, 5.25, 9.05], [2.6, 11.1, 8.77], [0.09, 1.19, 0.81], [9.69, 2.18, 6.46], [0.73, 8.03, 9.54]], "O": [[2.57, 10.47, 10.4], [4.23, 8.16, 2.7], [1.76, 5.22, 7.51], [8.43, 1.06, 6.54], [8.59, 5.73, 5.83], [9.3, 3.63, 7.39], [5.41, 2.49, 1.76], [10.03, 10.23, 6.82], [5.73, 3.37, 10.56], [4.89, 5.75, 9.83], [8.34, 9.13, 8.46], [5.88, 1.63, 8.43], [7.63, 4.45, 3.45], [8.79, 5.83, 1.54], [6.79, 3.87, 5.94], [5.8, 6.07, 4.71], [5.2, 8.31, 5.9], [11.17, 1.51, 2.5], [1.99, 8.21, 8.42], [5.08, 5.97, 7.22], [0.75, 3.2, 4.26], [1.31, 10.89, 7.48], [6.77, 7.7, 1.84], [0.42, 10.92, 0.55], [9.55, 10.29, 4.21], [9.99, 1.53, 0.01], [2.34, 1.51, 6.02], [3.84, 4.68, 0.81], [7.02, 10.06, 10.41], [11.19, 6.5, 9.3], [5.16, 3.78, 3.93], [7.73, 0.5, 1.17], [1.36, 2.16, 0.11], [2.5, 9.8, 1.63], [11.29, 1.89, 7.1], [7.83, 8.19, 5.58], [1.98, 1.34, 9.01], [3.22, 6.76, 5.71], [6.13, 7.75, 8.85], [7.71, 1.76, 10.3], [3.09, 9.88, 4.35], [8.23, 3.14, 1.22], [10.18, 3.98, 2.73], [0.41, 9.02, 5.35], [0.25, 0.17, 5.23], [10.02, 7.28, 4.26], [6.37, 9.38, 3.76], [0.81, 6.09, 5.22], [7.9, 7.26, 10.93], [0.55, 3.6, 9.45], [7.25, 5.33, 8.46], [9.71, 2.3, 4.64], [3.34, 2.03, 3.55], [5.76, 1.15, 4.04], [6.53, 10.54, 6.01], [2.89, 4.27, 5.39], [1.06, 8.47, 11.21], [3.89, 10.68, 7.71], [2.09, 5.9, 10.25], [5.53, 10.03, 1.41], [10.81, 9.12, 9.12], [6.42, 5.33, 0.93], [3.14, 3.4, 9.86], [1.58, 7.89, 3.17], [5.37, 0.76, 10.91], [9.96, 7.63, 6.96]], "Si": [[2.12, 5.56, 5.98], [7.46, 6.55, 0.94], [5.84, 6.16, 8.63], [4.96, 2.3, 3.31], [8.44, 1.76, 0.35], [5.7, 8.77, 2.42], [8.7, 4.36, 2.23], [9.12, 7.23, 5.63], [0.94, 0.78, 6.56], [2.82, 9.0, 3.02], [1.66, 9.91, 0.25], [6.42, 4.57, 4.52], [10.81, 2.72, 3.52], [6.08, 1.92, 9.95], [4.85, 6.73, 5.83], [9.86, 9.0, 7.85], [10.67, 10.26, 5.29], [6.53, 9.09, 5.35], [1.74, 2.59, 9.98]]}}, "density": {"method": "The volume that VASP's r²SCAN+rVV10 gave after the learned potential's quench.", "known_error": "It was 4% from the measured density (root mean square) in 45 oxide glasses and dense films.", "g_per_cm3": 2.94}, "thermal_conductivity": {"method": "Calculated by the harmonic theory of Allen and Feldman, in r²SCAN+rVV10 without spin, by our plane-wave PAW DFT code. That relaxed the cell's atoms again at its volume, to 0.003 eV/Å, and found its force constants by perturbation theory, at 500 eV and Γ. They were interpolated to 4×4×4 wavevectors, with the long-ranged forces of the Born charges. A mode's diffusivity sums its couplings to the others by the heat flux, and we gave that sum's delta function a Gaussian's standard deviation of 1.3 meV, which is four spacings of the lower half of the modes. The modes have Bose–Einstein statistics, and the structure is frozen at every temperature. Anharmonicity, the long free paths of sound waves, any electrons' heat and a film's interfaces are left out.", "known_error": "It usually reads low, and it failed its check on films. For about 55 bulk oxide glasses at room temperature, it gave a median 0.8 of the measured value, and 0.65 to 1.1 for eight in ten. About a quarter of those were measured as diffusivities, which we multiplied by our own heat capacities. For 19 oxide and nitride films the median was 0.8 too, but that range was 0.5 to 1.6, and it predicted the changes between one laboratory's films no better than assuming none. In–Zn and In–Ga–Zn oxides read 0.45 to 0.75, and no oxide of Hf or Zr could be checked. Other temperatures are nearly unchecked, and the cold values can be much lower still, as Si₃N₄'s was at 100 K.", "at_300_k_w_per_m_k": 0.707, "along_x_y_and_z_at_300_k_w_per_m_k": [0.7, 0.751, 0.671], "by_temperature_w_per_m_k": {"100 K": 0.409, "150 K": 0.535, "200 K": 0.613, "250 K": 0.667, "300 K": 0.707, "400 K": 0.763, "500 K": 0.798, "600 K": 0.821}}, "dielectric_response": {"method": "Perturbation theory in r²SCAN+rVV10 by our DFT code, on a shifted 2×2×2 mesh, with the ions' part from the harmonic modes at Γ. One soft mode can dominate that part in a cell.", "known_error": "These weren't themselves checked against measurements. In 356 oxide cells both constants were a median 2% above those of a method in VASP, whose static constant erred by about 25% against measured oxides. That one was 1.6 to 1.8 times too high for five of nine films with much La or Zr, and only 0.4 to 0.6 of the four highest measured constants, those of Nb₂O₅, SrTa₂O₆, LaLuO₃ and a bismuth borate.", "electronic_dielectric_constant": 2.45, "static_dielectric_constant": 5.76, "mean_born_charges_e": {"Ca": 2.34, "Ge": 3.22, "O": -1.66, "Si": 3.25}}, "run_times": ["r²SCAN+rVV10 relaxation, perturbation theory with a field and Allen–Feldman sums in our DFT code (101 atoms): 586 s on 16 vCPUs (AMD EPYC)."]}